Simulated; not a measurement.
{"formula": "Cs2NaCdF6", "space_group": "Fm-3m", "property": "relaxed structure and formation energy", "method": {"name": "r²SCAN", "program": "dft", "known_error": "On oxides and halides in our tests, it missed measured formation enthalpies by 0.07 eV per atom and volumes by 1% on average. Its competing phases and elements may have used any of our builds. Put on one zero, their energies agreed within 0.13 meV per atom in nine of ten, but about one magnetic run in fifty ended in another state."}, "notes": ["A learned potential took the relaxation's first steps, and DFT finished it. No distortion of lower symmetry was looked for, except any that an order of spins or orbitals brings, so the crystal may be unstable against one.", "The hull is built from a list of measured and predicted phases of these elements, in the same method. Most of those were relaxed by a learned potential and then loosely by DFT, which in a few left the potential's cell as it was.", "The states at the Fermi level are averaged over about 0.1 eV.", "The formation energy is relative to bcc Cs, bcc Na, hcp Cd and F₂ molecules.", "Our list of phases has no other structure of this formula, so none was compared.", "Without a U, r²SCAN can turn an insulating oxide or halide with moments into a metal.", "r²SCAN can give a metal moments that are too large, or that the real one lacks, and can choose the wrong order."], "caution": "Some of these results are doubtful; see the notes after them.", "values": {"formation_energy_eV_per_atom": -2.569, "energy_above_hull_meV_per_atom": 4, "cohesive_energy_eV_per_atom": 3.45, "band_gap_eV": 0.0, "states_at_fermi_level_per_eV_per_atom": 0.64, "unenhanced_sommerfeld_coefficient_mJ_per_K2_per_mol_of_atoms": 1.5, "density_g_per_cm3": 4.83, "volume_Å3_per_atom": 17.72, "magnetic_order": "ferromagnetic", "kind_of_order_is_decided_in_this_method": true, "net_moment_μB_per_formula_unit": 1.0, "dimensions_of_bonding": 3, "is_polar": false, "nearest_neighbours_Å": {"Cd–F": 2.15, "Na–F": 2.31, "Cs–F": 3.15}, "neighbours": {"Cs": "12 F at 3.15 Å [CsF₁₂ cuboctahedron]", "Na": "6 F at 2.31 Å [NaF₆ octahedron]", "Cd": "6 F at 2.15 Å [CdF₆ octahedron]", "F": "1 Cd at 2.15 Å, 1 Na at 2.31 Å and 4 Cs at 3.15 Å"}, "shortest_distances_of_other_pairs_Å": {"Cs–Na": 3.86, "Cs–Cd": 3.86}, "lowest_mixture_of_other_formulas": [{"formula": "Cs4NaCd3F12", "space_group": "Im-3m", "share_of_atoms": 0.667, "formation_energy_eV_per_atom": -2.655, "structure_is_from": "Alexandria"}, {"formula": "CsF2", "space_group": "I4/mmm", "share_of_atoms": 0.2, "formation_energy_eV_per_atom": -2.049, "structure_is_from": "Alexandria"}, {"formula": "NaF", "space_group": "Fm-3m", "share_of_atoms": 0.133, "formation_energy_eV_per_atom": -2.951, "structure_is_from": "the Materials Project"}], "energy_above_that_mixture_meV_per_atom": 4}, "structure": {"cell": {"a": 8.916}, "sites": [["Cs", "8c", 0.25, 0.25, 0.25], ["Na", "4a", 0, 0, 0], ["Cd", "4b", 0.5, 0.5, 0.5], ["F", "24e", 0.2591, 0, 0]], "relaxed_in": "r²SCAN", "before_relaxation": {"source": "a calculated one from the Alexandria database", "space_group": "Fm-3m", "cell": {"a": 9.105}, "sites": [["Cs", "8c", 0.25, 0.25, 0.25], ["Na", "4a", 0, 0, 0], ["Cd", "4b", 0.5, 0.5, 0.5], ["F", "24e", 0.2591, 0, 0]]}}, "notes_on_the_results": {"notes": ["Through its 6 F, Na shares corners with 6 Cd. Through its 6 F, Cd shares corners with 6 Na. That count leaves out Cs.", "The relaxed crystal is itself among the listed phases, one from Alexandria.", "The Cd ions lie on a symmetry axis and, by a rough count from the net moment, may have their d level partly filled. Uniform strains that split it led to no clearly lower state, but no run started from a Jahn–Teller distortion that alternates from ion to ion. So r²SCAN could have missed a gap that needs such a distortion, or an order of the orbitals or charges."]}, "run_times": {"relaxation_and_ground_state": ["The learned potential PET-MAD, first guess at the structure, which DFT may not use (10 atoms): 13 s on 4 vCPUs (AMD EPYC).", "r²SCAN single point, 13 runs: from 6 s (10 atoms, 5×5×5 k-mesh, light settings) to 25 s (10 atoms, 8×8×8 k-mesh, spin-polarised) on 4 vCPUs (Intel Xeon), summing to 3.5 min.", "r²SCAN single point, 3 runs (spin-polarised): from 11 s (20 atoms, 256 k-points) to 19 s (40 atoms, 128 k-points) on 16 vCPUs, summing to 46 s.", "r²SCAN relaxation (10 atoms, 6×6×6 k-mesh, spin-polarised, 5 steps): 17 s on 16 vCPUs (Intel Xeon).", "r²SCAN single point with band energies (10 atoms, 8×8×8 k-mesh, bands at 68 k-points, spin-polarised): 9 s on 16 vCPUs (AMD EPYC).", "r²SCAN single point with band energies (10 atoms, 8×8×8 k-mesh, bands at 2 k-points, spin-polarised): 29 s on 4 vCPUs (Intel Xeon).", "Together these used 36 vCPU-minutes."]}}